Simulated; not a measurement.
{"formula": "Y2ScInC", "space_group": "P4/mmm", "property": "relaxed structure and formation energy", "method": {"name": "r²SCAN", "program": "dft", "known_error": "On alloys and other crystals with few anions or none in our tests, it missed measured formation enthalpies by 0.05 eV per atom and volumes by 1.5% on average. Its competing phases and elements may have used any of our builds. Put on one zero, their energies agreed within 0.13 meV per atom in nine of ten, but about one magnetic run in fifty ended in another state."}, "notes": ["A learned potential took the relaxation's first steps, and DFT finished it. No distortion of lower symmetry was looked for, except any that an order of spins or orbitals brings, so the crystal may be unstable against one.", "The hull is built from a list of measured and predicted phases of these elements, in the same method. Most of those were relaxed by a learned potential and then loosely by DFT, which in a few left the potential's cell as it was.", "In our tests the cohesive energies of 22 transition metals missed by 0.4 eV per atom on average, and a compound carries its elements' errors in proportion.", "Our list of phases has no other structure of this formula, so none was compared."], "caution": "Some of these results are doubtful; see the notes after them.", "values": {"formation_energy_eV_per_atom": -0.713, "energy_above_hull_meV_per_atom": 18, "cohesive_energy_eV_per_atom": 5.17, "band_gap_eV": 0.0, "states_at_fermi_level_per_eV_per_atom": 0.1, "unenhanced_sommerfeld_coefficient_mJ_per_K2_per_mol_of_atoms": 0.23, "density_g_per_cm3": 5.25, "volume_Å3_per_atom": 22.12, "magnetic_order": "none", "dimensions_of_bonding": 3, "is_polar": false, "nearest_neighbours_Å": {"Sc–C": 2.29, "Y–C": 2.46, "Y–In": 3.36}, "neighbours": {"Y": "2 C at 2.46 Å (180° apart), 4 Sc at 3.36 Å, 4 In at 3.36 Å and 4 Y at 3.47 Å", "Sc": "2 C at 2.29 Å (180° apart), 8 Y at 3.36 Å and 4 In at 3.47 Å", "In": "8 Y at 3.36 Å and 4 Sc at 3.47 Å [cuboctahedron]", "C": "2 Sc at 2.29 Å and 4 Y at 2.46 Å [CSc₂Y₄ octahedron]"}, "lowest_mixture_of_other_formulas": [{"formula": "Y3InC", "space_group": "Pm-3m", "share_of_atoms": 0.667, "formation_energy_eV_per_atom": -0.691, "structure_is_from": "the Materials Project"}, {"formula": "Sc3InC", "space_group": "Pm-3m", "share_of_atoms": 0.333, "formation_energy_eV_per_atom": -0.812, "structure_is_from": "the Materials Project"}], "energy_above_that_mixture_meV_per_atom": 18}, "structure": {"cell": {"a": 4.913, "c": 4.583}, "sites": [["Y", "2e", 0, 0.5, 0.5], ["Sc", "1a", 0, 0, 0], ["In", "1c", 0.5, 0.5, 0], ["C", "1b", 0, 0, 0.5]], "relaxed_in": "r²SCAN", "before_relaxation": {"source": "a calculated one from the Alexandria database", "space_group": "P4/mmm", "cell": {"a": 4.93, "c": 4.589}, "sites": [["Y", "2e", 0, 0.5, 0.5], ["Sc", "1a", 0, 0, 0], ["In", "1c", 0.5, 0.5, 0], ["C", "1b", 0, 0, 0.5]]}}, "notes_on_the_results": {"notes": ["The states at the Fermi level are averaged over about 0.1 eV. Its bands overlap so little that this average may be what gives it most of them, so they and the Sommerfeld coefficient are only rough.", "The formation energy is relative to hcp Y (ferromagnetic in r²SCAN, unlike the real metal; the moments lower that metal by about 40 meV per Y atom), hcp Sc (ferromagnetic in r²SCAN, unlike the real metal; the moments lower that metal by about 40 meV per Sc atom), tetragonal In and graphite.", "No lower state came from starting with parallel spins.", "It has no gap, as the valence and conduction bands overlap, by at least 0.19 eV.", "Its bands, in r²SCAN, touch or overlap only slightly, and that functional can close a real gap."]}, "run_times": {"relaxation_and_ground_state": ["The learned potential PET-MAD, first guess at the structure, which DFT may not use (5 atoms): 13 s on 4 vCPUs (AMD EPYC).", "r²SCAN single point, 5 runs (5 atoms): from 6 s (5×5×5 k-mesh, spin-polarised) to 11 s (288 k-points, spin-polarised, light settings) on 4 vCPUs (AMD EPYC), summing to 43 s.", "r²SCAN relaxation (5 atoms, 320 k-points, 4 steps): 9 s on 4 vCPUs (AMD EPYC).", "r²SCAN single point with band energies, 3 runs (5 atoms, 384 k-points): from 7 s (bands at 13 k-points) to 10 s (bands at 25 k-points) on 4 vCPUs (AMD EPYC), summing to 27 s.", "r²SCAN single point with band energies (5 atoms, 384 k-points, bands at 596 k-points): 9 s on 16 vCPUs (AMD EPYC).", "Together these used 8.5 vCPU-minutes."]}}